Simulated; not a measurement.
{"formula": "CaPtZn", "space_group": "Cmcm", "property": "orbital make-up of the electronic states", "method": {"name": "r²SCAN, with Löwdin's projections of the states", "program": "our DFT code", "known_error": "In our tests on 61 crystals, our DFT code and VASP agreed within 0.05 eV on a centre and 1 point on a share nine times in ten, but another choice of orbitals often changes a share by 10 to 60% of itself, and typically moves a centre by 0.1 eV, or by 0.3 for an early metal's d and 0.7 for a metal's p."}, "notes": ["Our DFT code projects the states on free atoms' orbitals, made orthogonal by Löwdin's method, and our own script averages over energy, so counts and shares are approximate.", "A shell's centre is the mean energy of the middle 80% of its filled states, over all its element's atoms, and its marks are the means around their 10% and 90% points. Its count includes its share of the bonds, so a formally empty shell has one too.", "In our tests against measurement (in arXiv:1505.05245 and arXiv:2007.11150), r²SCAN put the d states of Zn and Cd 1.6 to 3.2 eV too high.", "Energies are from the Fermi level, and states are counted down to −12 eV, or −17 for Zn 3d. A shell may have gaps between its marks, so its centre is a mean and needn't be a level. Weight in a distant band can pull a mark far out, and the centre too.", "Densities of states are of both spins, and are converged to about 5%, except beside narrow peaks and in dips. Those at the Fermi level are averaged over about 0.1 eV, so beside a steep edge they take in its tail.", "The empty d shell of Ca is projected on for the shares, and not for the counts.", "The d shell of Ca is wide enough to take in part of the neighbours' states, so its weight at the Fermi level can be too high.", "These states are calculated without spin–orbit coupling, which would split Pt 5d."], "caution": "Some of these results are doubtful; see the notes after them.", "structure": {"cell": {"a": 4.147, "b": 10.329, "c": 5.543}, "sites": [["Ca", "4c", 0, 0.2878, 0.25], ["Pt", "4c", 0, 0.5742, 0.25], ["Zn", "4a", 0, 0, 0]], "relaxed_in": "r²SCAN", "starting_structure": "a calculated one from the Open Quantum Materials Database"}, "values": {"filled_shells": {"Pt 5d": {"electrons_per_atom": 9.5, "centre_eV": -3.14, "lower_mark_eV": -4.6, "upper_mark_eV": -2.0}, "Zn 3d": {"electrons_per_atom": 10.0, "centre_eV": -7.4, "lower_mark_eV": -7.7, "upper_mark_eV": -7.0}}, "states_at_the_fermi_level_per_eV_per_atom": 0.37, "mean_states_per_eV_per_atom_in_ranges_from_the_fermi_level": {"−1.5 to 0 eV": 0.32, "−0.3 to 0 eV": 0.36, "0 to 0.3 eV": 0.39, "0 to 1.5 eV": 0.42}, "shares_at_the_fermi_level_percent": {"Ca 3d": 32, "Pt 5d": 14, "Zn 3d": 1, "the rest": 53}, "states_at_the_fermi_level_per_eV_per_atom_of_its_element": {"Ca 3d": 0.36, "Pt 5d": 0.16, "Zn 3d": 0.011}}, "ground_state": {"method": "r²SCAN", "program": "our DFT code", "energy_above_hull_meV_per_atom": 52, "magnetic_order": "none"}, "notes_on_the_results": {"notes": ["Within 1.5 eV of the Fermi level the density of states, per eV and atom and averaged over about 0.1 eV, is highest (0.62) at the upper end of that range. Within 1.5 eV of the Fermi level it is lowest (0.26) at −1.05 eV.", "The rest of the states lies in shells that aren't named, such as most elements' outer s, or in no orbital, as between the atoms. At the Fermi level it is so large that the named shells are a poor description. Most metals' empty p shells aren't projected on, so their neighbours' counts and shares take in part of that weight.", "The remaining notes are on the crystal's structure and ground state.", "The crystal lies 52 meV per atom above another structure of this formula, one built by analogy with a form of CaPdZn, in space group Pnma."]}, "run_times": {"this_property": ["Our DFT code, r²SCAN single point with density of states, 2 runs (6 atoms, 567 k-points, 3,468-point k-mesh for the density of states): 22 to 27 s each on 16 vCPUs (Intel Xeon).", "Of these, the runs added for the analysis of the shells (methods run: r²SCAN) used 7.2 vCPU-minutes.", "Of these, the runs added for the analysis of the Fermi level (methods run: r²SCAN) used 5.9 vCPU-minutes.", "A calculation may also rest on runs that weren't added for it."]}}